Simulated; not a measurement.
{"formula": "Ti2CoIr2CuAl2", "space_group": "P-4m2", "property": "orbital make-up of the electronic states", "method": {"name": "r²SCAN, with Löwdin's projections of the states", "program": "our DFT code", "known_error": "In our tests on 61 crystals, our DFT code and VASP agreed within 0.05 eV on a centre and 1 point on a share nine times in ten, but another choice of orbitals often changes a share by 10 to 60% of itself, and typically moves a centre by 0.1 eV, or by 0.3 for an early metal's d and 0.7 for a metal's p."}, "notes": ["Our DFT code projects the states on free atoms' orbitals, made orthogonal by Löwdin's method, and our own script averages over energy, so counts and shares are approximate.", "A shell's centre is the mean energy of the middle 80% of its filled states, over all its element's atoms, and its marks are the means around their 10% and 90% points. Its count includes its share of the bonds, so a formally empty shell has one too.", "Energies are from the Fermi level, and states are counted down to −12 eV, or −17 for Ti 3d and Al 3p. A shell may have gaps between its marks, so its centre is a mean and needn't be a level. Weight in a distant band can pull a mark far out, and the centre too.", "Densities of states are of both spins, and are converged to about 5%, except beside narrow peaks and in dips. Those at the Fermi level are averaged over about 0.1 eV, so beside a steep edge they take in its tail.", "The rest of the states lies in shells that aren't named, such as most elements' outer s, or in no orbital, as between the atoms. Most metals' empty p shells aren't projected on, so their neighbours' counts and shares take in part of that weight.", "These states are calculated without spin–orbit coupling, which would split Ir 5d.", "The remaining notes are on the crystal's structure and ground state.", "r²SCAN puts the magnetic metals Cr, Fe and Co too low in energy beside many of their compounds, so one that has been made can seem unstable, most of all where that element is among its competing phases.", "r²SCAN can give a metal moments that are too large, or that the real one lacks, and can choose the wrong order."], "structure": {"cell": {"a": 4.262, "c": 6.035}, "sites": [["Ti", "2g", 0, 0.5, 0.2461], ["Co", "1a", 0, 0, 0], ["Ir", "1b", 0.5, 0.5, 0], ["Ir", "1d", 0, 0, 0.5], ["Cu", "1c", 0.5, 0.5, 0.5], ["Al", "2g", 0, 0.5, 0.7511]], "relaxed_in": "r²SCAN", "starting_structure": "a calculated one from the Open Quantum Materials Database"}, "values": {"filled_shells": {"Ti 3d": {"electrons_per_atom": 2.9, "centre_eV": -2.72, "lower_mark_eV": -5.5, "upper_mark_eV": -0.5}, "Co 3d": {"electrons_per_atom": 7.8, "centre_eV": -2.4, "lower_mark_eV": -4.3, "upper_mark_eV": -1.2}, "Ir 5d": {"electrons_per_atom": 8.1, "centre_eV": -3.59, "lower_mark_eV": -5.4, "upper_mark_eV": -1.8}, "Cu 3d": {"electrons_per_atom": 9.7, "centre_eV": -3.61, "lower_mark_eV": -4.7, "upper_mark_eV": -2.4}, "Al 3p": {"electrons_per_atom": 2.6, "centre_eV": -3.92, "lower_mark_eV": -6.7, "upper_mark_eV": -0.9}}, "states_at_the_fermi_level_per_eV_per_atom": 0.55, "mean_states_per_eV_per_atom_in_ranges_from_the_fermi_level": {"−1.5 to 0 eV": 0.53, "−0.3 to 0 eV": 0.47, "0 to 0.3 eV": 0.58, "0 to 1.5 eV": 0.58}, "shares_at_the_fermi_level_percent": {"Ti 3d": 40, "Ir 5d": 18, "Al 3p": 17, "Co 3d": 10, "Cu 3d": 6, "the rest": 10}, "states_at_the_fermi_level_per_eV_per_atom_of_its_element": {"Ti 3d": 0.88, "Co 3d": 0.44, "Ir 5d": 0.39, "Cu 3d": 0.27, "Al 3p": 0.37}}, "ground_state": {"method": "r²SCAN", "program": "our DFT code", "energy_above_hull_meV_per_atom": 4, "magnetic_order": "antiferromagnetic"}, "notes_on_the_results": {"notes": ["Within 1.5 eV of the Fermi level the density of states, per eV and atom and averaged over about 0.1 eV, is highest (1.50) at +1.45 eV. Within 1.5 eV of the Fermi level it is lowest (0.023) at +0.65 eV."]}, "run_times": {"this_property": ["Our DFT code, r²SCAN single point with density of states (16 atoms, 6×6×6 k-mesh, 11×11×11 k-mesh for the density of states, spin-polarised): 97 s on 16 vCPUs (AMD EPYC)."]}}